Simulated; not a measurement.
{"formula": "Ba2Ge2Te5", "space_group": "Pna2_1", "property": "effective masses", "method": {"name": "r²SCAN+rVV10 without spin–orbit coupling or phonons, as the bare bands' conductivity masses, averaged over each edge's carriers at 300 K", "program": "The DFT code and BoltzTraP2 26.3.1", "known_error": "In our tests against HSE06 with spin–orbit coupling, r²SCAN's mean masses were 8% off for the electrons of 12 semiconductors and 13% off for the holes of nine, which were mostly too light."}, "notes": ["A carrier's mass is the harmonic mean over directions.", "The distance to the next band is the least at one k-point, among the states within 0.1 eV of the edge.", "Spin–orbit coupling on its heavy atoms can change the masses markedly.", "Coordinates of k are in the reciprocal axes of the conventional cell.", "The remaining notes are on the crystal's structure and ground state.", "Without spin–orbit coupling, a narrow gap in r²SCAN+rVV10 of a compound of Sb, Te, Hg or Tl can be too wide as well as too narrow."], "structure": {"cell": {"a": 13.426, "b": 9.211, "c": 9.993}, "sites": [["Ba", "4a", 0.1658, 0.1044, 0], ["Ba", "4a", 0.181, 0.0613, 0.4829], ["Ge", "4a", 0.0223, 0.3213, 0.6901], ["Ge", "4a", 0.0634, 0.5246, 0.3563], ["Te", "4a", 0.0044, 0.9545, 0.2382], ["Te", "4a", 0.0551, 0.6774, 0.9483], ["Te", "4a", 0.0811, 0.7013, 0.5549], ["Te", "4a", 0.2116, 0.3766, 0.2624], ["Te", "4a", 0.2151, 0.3441, 0.7178]], "relaxed_in": "r²SCAN+rVV10", "starting_structure": "a calculated one from the Materials Project"}, "values": {"electron_mass_mₑ": 0.49, "electron_masses_by_direction_mₑ": {"along c": 0.26, "along b": 0.85, "along a": 0.85}, "electron_density_of_states_mass_mₑ": 0.88, "effective_density_of_conduction_states_at_300_K_per_cm3": 2.1e+19, "conduction_bottom_at": "zone-boundary point k = (0, 0.5, 0.5)", "distance_to_the_next_conduction_band_eV": 0.0, "hole_mass_mₑ": 1.3, "hole_masses_by_direction_mₑ": {"along c": 0.96, "along b": 1.1, "along a": 2.5}, "hole_density_of_states_mass_mₑ": 1.8, "effective_density_of_valence_states_at_300_K_per_cm3": 6.3e+19, "valence_top_at": "near k = (0.5, 0.5, 0.44)", "distance_to_the_next_valence_band_eV": 0.0}, "ground_state": {"method": "r²SCAN+rVV10", "program": "dft", "energy_above_hull_meV_per_atom": 0, "magnetic_order": "none"}, "notes_on_the_results": {"notes": ["Two bands meet at the conduction bottom."]}, "run_times": {"this_property": ["r²SCAN+rVV10 single point with band energies, 7 runs (36 atoms, 8 k-points): from 19 s (bands at 1 k-point) to 8.7 min (bands at 320 k-points) on 16 vCPUs (AMD EPYC), summing to 33 min.", "BoltzTraP2, band interpolation and Boltzmann transport (36 atoms, 10 bands, 579 irreducible k-points): 9 s on 4 vCPUs (AMD EPYC).", "Together these used 8.8 vCPU-hours."]}}